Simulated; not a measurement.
{"formula": "BaNd2CuO5", "space_group": "P4/mbm", "property": "the electronic and static permittivities, Born charges and optical vibrations at Γ", "method": {"name": "the dielectric response, starting from the crystal as relaxed in PBEsol", "program": "our DFT code", "run_in": "PBEsol", "as_run": ["Our DFT code calculated the response to a field and the vibrations at Γ by perturbation theory in PBEsol, for the relaxed crystal, in its magnetic order."], "by_quantity": ["birefringence: PBEsol, of the electrons alone, at long wavelengths; in size", "refractive index: PBEsol, of the electrons alone, at long wavelengths"], "in_general": "Perturbation theory gives the electronic permittivity and, except in most magnets, the Born charges. Where it can't take the ground state's functional, another stands in. Harmonic vibrations give the ions' part. Against measurements, r²SCAN's electronic permittivity was typically 5% off (HSE06's 2%), at worst 31% high or 66% low, and the top frequency 3%. Across 120 crystals, r²SCAN's static permittivity was typically 4% off below 20, and 21% above. Our DFT code gives the electrons' response and force constants. A repeat uses VASP. Our own scripts take slopes where runs give only forces or Berry phases, impose symmetry and sum rules, find the modes, and apply Gonze and Lee's formulas.", "caveats": ["In our tests r²SCAN's ε∞ was 7% above measurement in GaAs, but 29% in Cu₂O, whose band edge has d states.", "Our PAW files hold the 4f electrons of Nd in the core, as those of a trivalent ion, so its 4f moments and levels are left out unless a method treats that shell by name."]}, "notes": ["Our DFT code calculated the response to a field and the vibrations at Γ by perturbation theory in PBEsol, for the relaxed crystal, in its magnetic order."], "caution": "Some of these results are doubtful; see the notes after them.", "values": {"electronic_permittivity": 5.75, "static_permittivity": 22.8, "refractive_index": 2.397, "birefringence": 0.134, "lowest_optical_vibration_at_Γ_in_cm⁻¹": 85, "highest_vibration_at_Γ_without_the_longitudinal_shift_in_cm⁻¹": 639, "highest_vibration_at_Γ_with_the_longitudinal_shift_in_cm⁻¹": 639}, "structure": {"cell": {"a": 6.67, "c": 5.785}, "sites": [["Ba", "2a", 0, 0, 0], ["Nd", "4h", 0.1718, 0.6718, 0.5], ["Cu", "2d", 0, 0.5, 0], ["O", "2b", 0, 0, 0.5], ["O", "8k", 0.3607, 0.8607, 0.2416]], "relaxed_in": "PBEsol", "starting_structure": "a measured one from the Crystallography Open Database"}, "notes_on_the_results": {"notes": ["Electronic permittivity ε∞, with the ions held: 5.53 in the plane of a and b and 6.18 along c, with a mean of 5.75. Well below the gap and above the vibrations, the mean gives a refractive index of 2.397, and the birefringence is 0.134, with the higher index for a field along c. In PBEsol, whose gaps are usually too narrow, the least direct gap is only 0.89 eV, so the index and the figures that follow from it may be too large. In our tests r²SCAN's ε∞ was 7% above measurement in GaAs, but 29% in Cu₂O, whose band edge has d states.", "Born charges in e, as means over directions: Ba +2.83, Nd +4.11 (principal values +3.79, +3.80 and +4.73), Cu +1.33 (principal values +0.09, +1.58 and +2.33), O1 −2.70 (principal values −2.99, −2.99 and −2.11), O2 −2.42 (principal values −3.07, −2.10 and −2.09).", "Static permittivity, with the ions free and the cell held: 22.5 in the plane of a and b and 23.4 along c, with a mean of 22.8. Of the 17.1 that the ions add to the mean, 3.15 comes from the vibration at 242 cm⁻¹ (kinetic energy 73% O and 25% Cu), 3.12 from that at 99 cm⁻¹ (71% Ba and 13% O) and 2.91 from that at 145 cm⁻¹ (69% Cu, 16% O and 11% Nd). The lowest vibration that adds 0.1 or more is at 91 cm⁻¹ (72% Ba and 24% Nd), and adds 1.12. The polar vibrations' mean frequency, weighted by what each adds and taken over inverse squares, is 150 cm⁻¹.", "Optical vibrations at Γ, without the longitudinal shift, run from 85 to 639 cm⁻¹, and number 51. The lowest one's kinetic energy is 93% Ba, and the highest one's 99% O. With the field that a long polar wave brings, the polar vibrations reach 625 cm⁻¹ at most, so the highest frequency is still the 639 of one that isn't polar."], "on_the_method": {"caveats": ["In PBEsol, whose gaps are usually too narrow, the least direct gap is only 0.89 eV, so the index and the figures that follow from it may be too large."]}}, "run_times": {"this_calculation": ["Our DFT code, PBEsol DFPT Γ-point phonons, permittivity and Born charges with their ground state (36 atoms, 75 k-points, 144-point k-mesh for the field's response in a reduced basis, spin-polarised): 63 min on 32 vCPUs (Intel Xeon)."]}}